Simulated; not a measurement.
{"formula": "Na3LiTi2O6", "space_group": "C2/m", "property": "Bader charges", "method": {"name": "r²SCAN, with Bader's analysis of the density", "program": "our DFT code", "known_error": "In our tests on over 100 crystals, our DFT code's and VASP's mean charges of an element differed by 0.01 e in the median, and by about 0.3 e at most, in perchlorates, where our DFT code's match a calculation with all the electrons."}, "notes": ["A Bader charge is not an oxidation state: in a salt it's usually smaller, and in an alloy it also counts how the atoms share the space.", "Our own script averages the atoms' charges, and gives any maximum of the density on a bond between two like atoms of a non-metal or metalloid to those atoms.", "The remaining notes are on the crystal's structure and ground state.", "In a wide-gap oxide of Ti, V, Nb, Ta, Mo or W, the gap in r²SCAN is typically 0 to 15% below the measured edge of absorption, by our tests."], "structure": {"cell": {"a": 5.19, "b": 8.983, "c": 5.597, "beta": 108.09}, "sites": [["Na", "2a", 0, 0, 0], ["Na", "4g", 0, 0.342, 0], ["Li", "2d", 0, 0.5, 0.5], ["Ti", "4h", 0, 0.1676, 0.5], ["O", "4i", 0.2072, 0, 0.7014], ["O", "8j", 0.2481, 0.3193, 0.702]], "relaxed_in": "r²SCAN", "starting_structure": "a calculated one from the Alexandria database"}, "values": {"mean_charges_e": {"Na": 0.86, "Li": 0.9, "Ti": 2.31, "O": -1.35}, "mean_basin_volumes_Å3": {"Na": 7.5, "Li": 3.0, "Ti": 6.8, "O": 14.1}}, "ground_state": {"method": "r²SCAN", "program": "our DFT code", "energy_above_hull_meV_per_atom": 0, "magnetic_order": "none"}, "run_times": {"this_property": ["Our DFT code, r²SCAN single point with Bader charges (12 atoms, 7×7×7 k-mesh): 46 s on 4 vCPUs (Intel Xeon)."]}}